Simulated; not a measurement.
{"formula": "Ti8FeZn3", "space_group": "P4/mmm", "property": "magnetic ground state among collinear orders", "method": {"name": "r²SCAN", "program": "dft", "known_error": "On metals of V to Ni other than oxides and halides in our tests, it told rightly whether a magnet has a net moment or is an antiferromagnet in 82 of 96, made strong magnets' net moments 14% too large on average, and gave moments to 13 of 22 that have no magnetic order. Its competing phases and elements may have used any of our builds. Put on one zero, their energies agreed within 0.13 meV per atom in nine of ten, but about one magnetic run in fifty ended in another state."}, "notes": ["r²SCAN puts the magnetic metals Cr, Fe and Co too low in energy beside many of their compounds, so one that has been made can seem unstable, most of all where that element is among its competing phases."], "values": {"magnetic_order": "none", "kind_of_order_is_decided_in_this_method": true, "net_moment_μB_per_formula_unit": 0.0}, "structure": {"cell": {"a": 2.984, "c": 20.972}, "sites": [["Ti", "2g", 0, 0, 0.1585], ["Ti", "2g", 0, 0, 0.3272], ["Ti", "2h", 0.5, 0.5, 0.0696], ["Ti", "2h", 0.5, 0.5, 0.4161], ["Fe", "1a", 0, 0, 0], ["Zn", "1b", 0, 0, 0.5], ["Zn", "2h", 0.5, 0.5, 0.2428]], "relaxed_in": "r²SCAN", "starting_structure": "a guess, made by putting other elements into another crystal's structure, and relaxing or resizing it with learned potentials"}, "ground_state": {"method": "r²SCAN", "program": "dft", "energy_above_hull_meV_per_atom": 11}, "notes_on_the_results": {"notes": ["No lower state came from starting with parallel or opposed spins. The first, coarse run had moments, which died in the relaxation."]}}